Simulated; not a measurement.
{"formula": "Si7C", "space_group": "P-43m", "property": "Bader charges", "method": {"name": "r²SCAN, with Bader's analysis of the density", "program": "our DFT code", "known_error": "In our tests on over 100 crystals, our DFT code's and VASP's mean charges of an element differed by 0.01 e in the median, and by about 0.3 e at most, in perchlorates, where our DFT code's match a calculation with all the electrons."}, "notes": ["Sites are numbered by element in the order of the structure's list, and are given only where an element's atoms differ by 0.05 e or more.", "A Bader charge is not an oxidation state: in a salt it's usually smaller, and in an alloy it also counts how the atoms share the space.", "Our own script averages the atoms' charges, and gives any maximum of the density on a bond between two like atoms of a non-metal or metalloid to those atoms.", "Electrons between the atoms, as in an electride, count as an atom's unless the density has a maximum there."], "values": {"mean_charges_e": {"Si": 0.35, "C": -2.43}, "charges_of_unlike_sites_e": {"Si1": -0.01, "Si2": 0.62}, "mean_basin_volumes_Å3": {"Si": 17.0, "C": 19.0}}, "structure": {"cell": {"a": 5.172}, "sites": [["Si", "3c", 0, 0.5, 0.5], ["Si", "4e", 0.2249, 0.2249, 0.2249], ["C", "1a", 0, 0, 0]], "relaxed_in": "r²SCAN", "starting_structure": "an ordered model of a disordered alloy, made by putting other elements into a structure from the Materials Project or the Crystallography Open Database and relaxing it with the learned potential PET-OMat"}, "ground_state": {"method": "r²SCAN", "program": "our DFT code", "energy_above_hull_meV_per_atom": 261, "magnetic_order": "none"}, "run_times": {"this_property": ["Our DFT code, r²SCAN single point with Bader charges (8 atoms, 686 k-points): 10 s on 4 vCPUs (AMD EPYC)."]}}